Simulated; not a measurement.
{"formula": "TiBe12", "space_group": "I4/mmm", "property": "relaxed structure and ground state", "method": {"name": "AM05", "program": "VASP 6.6.1", "in_general": "The crystal is relaxed with density functional theory in VASP, a plane-wave PAW code, using AM05, a GGA functional, with spin. DFT starts from a learned potential's guess (PET-MAD or PET-OMat) where that lies near the starting structure, and from the starting structure too where the guess goes far. A few collinear magnetic orders are tried wherever a moment survives, and the relaxation keeps the starting symmetry unless such an order lowers it. All this is at 0 K, for perfectly ordered crystals, without zero-point energy, spin–orbit coupling, a Hubbard U or long-range dispersion forces. VASP gives the energies, forces and stresses, and our own optimiser moves the atoms and the cell, with the stress corrected for the finite cutoff."}, "values": {"volume_Å3_per_atom": 8.5, "density_g_per_cm3": 2.35, "formation_energy_eV_per_atom": -0.142, "band_gap_eV": 0.0, "magnetic_order": "none"}, "structure": {"cell": {"a": 7.315, "c": 4.129}, "sites": [["Ti", "2a", 0, 0, 0], ["Be", "8f", 0.25, 0.25, 0.25], ["Be", "8i", 0.3513, 0, 0], ["Be", "8j", 0.2829, 0.5, 0]], "relaxed_in": "AM05", "starting_structure": "a calculated one from the Materials Project", "before_relaxation": {"space_group": "I4/mmm", "cell": {"a": 7.325, "c": 4.164}, "sites": [["Ti", "2a", 0, 0, 0], ["Be", "8f", 0.25, 0.25, 0.25], ["Be", "8i", 0.3508, 0, 0], ["Be", "8j", 0.2829, 0.5, 0]]}}, "notes_on_the_results": {"notes": ["Relaxed TiBe₁₂: space group I4/mmm, 13 atoms in the primitive cell, 8.50 Å³ per atom, 2.35 g/cm³", "Neighbours: Ti has 20 Be (4 at 2.57, 8 at 2.60 and 8 at 2.78 Å). Be1 has 10 Be (2 at 2.06, 4 at 2.11 and 4 at 2.23 Å) and 2 Ti at 2.78 Å [icosahedron]. Be2 has 13 Be at 2.18 to 2.57 Å and 1 Ti at 2.57 Å. Be3 has 10 Be at 2.11 to 2.34 Å and 2 Ti at 2.60 Å [distorted icosahedron].", "Formation energy: −0.142 eV per atom, from ω-Ti (space group P6/mmm; AM05 puts this form 16 meV per atom lower than hcp Ti) and hcp Be (space group P6_3/mmc).", "Magnetism: no moments survive from a start with parallel spins.", "Band gap (AM05): none, so it is a metal. The density of states at the Fermi level, averaged over about 0.1 eV, is 0.24 per eV per atom."]}, "run_times": {"this_calculation": ["VASP, AM05 single point, 2 runs (13 atoms): 27 s (45 k-points, spin-polarised, light settings) and 43 s (500 k-points) on 16 vCPUs (AMD EPYC).", "The learned potential PET-OMat, finite-difference Hessian to precondition DFT's relaxation, 2 runs (13 atoms): 12 s each on 4 vCPUs (AMD EPYC).", "VASP, AM05 relaxation, 2 runs (13 atoms): 71 s (500 k-points, 3 steps) and 80 s (160 k-points, 4 steps) on 16 vCPUs.", "VASP, AM05 single point with band energies (13 atoms, 384 k-points, bands at 129 k-points): 50 s on 16 vCPUs (Intel Xeon).", "Together these used 74 vCPU-minutes."]}}